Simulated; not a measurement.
{"formula": "CdGa2S4", "space_group": "I-4", "property": "electric field gradients and quadrupole couplings", "method": {"name": "r²SCAN", "program": "dft", "known_error": "In our tests on 74 crystals, 83 quadrupole couplings of various elements lay typically 10% from the measured ones, and within 25% four times in five, though small ones can be far off."}, "notes": ["The gradients are for atoms at rest. Vzz is the tensor's principal value of largest size. A coupling is the size of eQVzz/h, for the isotope's tabulated quadrupole moment Q (Stone, IAEA, INDC(NDS)-0833, 2021). A site's number counts its element's sites in the structure's order.", "The remaining notes are on the crystal's structure and ground state.", "The gap in r²SCAN is typically 20 to 30% too narrow, by our tests."], "caution": "The crystal's structure or ground state is in some doubt; see the notes after the results.", "values": {"sites": {"Cd": {"Vzz_1e21_V_per_m2": 4.45, "asymmetry": 0.0}, "Ga1": {"Vzz_1e21_V_per_m2": -0.6, "asymmetry": 0.0, "Vzz_axis": "along c", "isotope": "69Ga", "quadrupole_coupling_size_MHz": 2.49, "highest_NQR_line_MHz": 1.25}, "Ga2": {"Vzz_1e21_V_per_m2": 1.07, "asymmetry": 0.0, "Vzz_axis": "along c", "isotope": "69Ga", "quadrupole_coupling_size_MHz": 4.41, "highest_NQR_line_MHz": 2.2}, "S": {"Vzz_1e21_V_per_m2": -9.14, "asymmetry": 0.66, "isotope": "33S", "quadrupole_coupling_size_MHz": 15.3, "highest_NQR_line_MHz": 8.2}}}, "structure": {"cell": {"a": 5.6, "c": 10.198}, "sites": [["Cd", "2a", 0, 0, 0], ["Ga", "2b", 0, 0, 0.5], ["Ga", "2c", 0, 0.5, 0.25], ["S", "8g", 0.2332, 0.2271, 0.6354]], "relaxed_in": "r²SCAN", "starting_structure": "a measured one from the Crystallography Open Database"}, "ground_state": {"method": "r²SCAN", "program": "dft", "energy_above_hull_meV_per_atom": 0, "magnetic_order": "none"}, "notes_on_the_results": {"notes": ["By Löwdin's projections, Ga1's p orbital along the axis of Vzz holds 0.55 electrons, and the two across it 0.56 each on average; Ga2's p orbital along the axis of Vzz holds 0.58 electrons, and the two across it 0.57 each on average. These counts move charge from anions to cations, so they compare only between sites with like neighbours, and to about 0.03 electron. In our tests an imbalance of under 0.2 electron followed the gradient poorly.", "The remaining notes are on the crystal's structure and ground state.", "Learned potentials relaxed some other structures of this formula and put them higher, and DFT didn't calculate them, so one may still be lower."]}, "run_times": {"this_property": ["r²SCAN single point with electric field gradients (7 atoms, 245 k-points): 9 s on 4 vCPUs (AMD EPYC).", "r²SCAN single point (7 atoms, 245 k-points): 12 s on 4 vCPUs (AMD EPYC).", "Together these used 84 vCPU-seconds."]}}